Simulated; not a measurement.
{"series": "Responses to fields and strains: Fluorite oxides with 1 Ba on cation sites and 1 anion vacancy, in a cell of 32 formula units, as a (111) film at -2% strain", "what_changes": "the host", "about": "These values are gathered from the members' own records, and the series may have further members that aren't given here. A pair of members is compared in the methods that have both. The methods disagree on it if two put it in opposite orders, each by more than any stated margin, and it's otherwise too close to tell if one is within that margin. Signs are counted likewise. A percentage is null where the mean size is within the margin. Agreement between methods doesn't show that they're right.", "quantities": [{"quantity": "the polar phase's static permittivity normal to the film", "methods_and_checks": ["DFT, for one domain at 0 K, from structures that the learned potential PET-MAD proposed. Each functional has its own relaxations. Against measurements, the static permittivity of stress-free cells in r²SCAN+rVV10 had errors of −31 to +145% (8 values) in HfO2 and its alloys and −11 to +27% (6 values) in ZrO2 and its alloys."], "members": [{"member": "Hf0.5Zr0.5O2", "r²SCAN+rVV10": 23.6, "r²SCAN": 24.5, "PBEsol": 25.0, "LDA": 23.4}, {"member": "HfO2", "r²SCAN+rVV10": 21.8, "r²SCAN": 22.6, "PBEsol": 23.2, "LDA": 21.9}, {"member": "ZrO2", "r²SCAN+rVV10": 25.6, "r²SCAN": 26.6, "PBEsol": 27.0, "LDA": 25.1}], "agreement": {"margin": 0.3, "all methods": {"on_each_member's_sign": {"agree": 3, "disagree": 0}, "on_each_pair's_order": {"agree": 3, "disagree": 0}}, "r²SCAN against r²SCAN+rVV10": {"on_each_member's_sign": {"agree": 3, "disagree": 0}, "on_each_pair's_order": {"agree": 3, "disagree": 0}, "mean_difference": 0.9, "mean_absolute_difference_as_percent_of_the_mean_size": 3.8, "mean_absolute_difference_in_changes_between_members_as_percent_of_their_mean_size": 5.3}, "PBEsol against r²SCAN+rVV10": {"on_each_member's_sign": {"agree": 3, "disagree": 0}, "on_each_pair's_order": {"agree": 3, "disagree": 0}, "mean_difference": 1.4, "mean_absolute_difference_as_percent_of_the_mean_size": 5.9, "mean_absolute_difference_in_changes_between_members_as_percent_of_their_mean_size": 0.0}, "LDA against r²SCAN+rVV10": {"on_each_member's_sign": {"agree": 3, "disagree": 0}, "on_each_pair's_order": {"agree": 3, "disagree": 0}, "mean_difference": -0.2, "mean_absolute_difference_as_percent_of_the_mean_size": 1.1, "mean_absolute_difference_in_changes_between_members_as_percent_of_their_mean_size": 15.8}}}, {"quantity": "the polar phase's e33, in C/m²", "methods_and_checks": ["DFT, for one domain at 0 K, from structures that the learned potential PET-MAD proposed. Each functional has its own relaxations. Signs are for an axis along the polarisation, as counted from the fluorite structure. This quantity wasn't checked against measurements in HfO2 or ZrO2."], "members": [{"member": "Hf0.5Zr0.5O2", "r²SCAN+rVV10": -2.13, "r²SCAN": -1.82, "PBEsol": -2.03, "LDA": -2.45}, {"member": "HfO2", "r²SCAN+rVV10": -1.92, "r²SCAN": -1.66, "PBEsol": -1.84, "LDA": -2.16}, {"member": "ZrO2", "r²SCAN+rVV10": -2.35, "r²SCAN": -2.01, "PBEsol": -2.26, "LDA": -2.72}], "agreement": {"margin": 0.015, "all methods": {"on_each_member's_sign": {"agree": 3, "disagree": 0}, "on_each_pair's_order": {"agree": 3, "disagree": 0}}, "r²SCAN against r²SCAN+rVV10": {"on_each_member's_sign": {"agree": 3, "disagree": 0}, "on_each_pair's_order": {"agree": 3, "disagree": 0}, "mean_difference": 0.303, "mean_absolute_difference_as_percent_of_the_mean_size": 14.2, "mean_absolute_difference_in_changes_between_members_as_percent_of_their_mean_size": 18.6}, "PBEsol against r²SCAN+rVV10": {"on_each_member's_sign": {"agree": 3, "disagree": 0}, "on_each_pair's_order": {"agree": 3, "disagree": 0}, "mean_difference": 0.09, "mean_absolute_difference_as_percent_of_the_mean_size": 4.2, "mean_absolute_difference_in_changes_between_members_as_percent_of_their_mean_size": 4.7}, "LDA against r²SCAN+rVV10": {"on_each_member's_sign": {"agree": 3, "disagree": 0}, "on_each_pair's_order": {"agree": 3, "disagree": 0}, "mean_difference": -0.31, "mean_absolute_difference_as_percent_of_the_mean_size": 14.5, "mean_absolute_difference_in_changes_between_members_as_percent_of_their_mean_size": 30.2}}}, {"quantity": "the polar phase's d33 with its plane clamped, in pm/V", "methods_and_checks": ["DFT, for one domain at 0 K, from structures that the learned potential PET-MAD proposed. Each functional has its own relaxations. Signs are for an axis along the polarisation, as counted from the fluorite structure. This quantity wasn't checked against measurements in HfO2 or ZrO2."], "members": [{"member": "Hf0.5Zr0.5O2", "r²SCAN+rVV10": -3.84, "r²SCAN": -4.21, "PBEsol": -3.93, "LDA": -3.66}, {"member": "HfO2", "r²SCAN+rVV10": -3.17, "r²SCAN": -3.56, "PBEsol": -3.33, "LDA": -2.95}, {"member": "ZrO2", "r²SCAN+rVV10": -4.3, "r²SCAN": -4.72, "PBEsol": -4.43, "LDA": -4.1}], "agreement": {"margin": 0.05, "all methods": {"on_each_member's_sign": {"agree": 3, "disagree": 0}, "on_each_pair's_order": {"agree": 3, "disagree": 0}}, "r²SCAN against r²SCAN+rVV10": {"on_each_member's_sign": {"agree": 3, "disagree": 0}, "on_each_pair's_order": {"agree": 3, "disagree": 0}, "mean_difference": -0.393, "mean_absolute_difference_as_percent_of_the_mean_size": 10.4, "mean_absolute_difference_in_changes_between_members_as_percent_of_their_mean_size": 4.4}, "PBEsol against r²SCAN+rVV10": {"on_each_member's_sign": {"agree": 3, "disagree": 0}, "on_each_pair's_order": {"agree": 3, "disagree": 0}, "mean_difference": -0.127, "mean_absolute_difference_as_percent_of_the_mean_size": 3.4, "mean_absolute_difference_in_changes_between_members_as_percent_of_their_mean_size": 6.2}, "LDA against r²SCAN+rVV10": {"on_each_member's_sign": {"agree": 3, "disagree": 0}, "on_each_pair's_order": {"agree": 3, "disagree": 0}, "mean_difference": 0.2, "mean_absolute_difference_as_percent_of_the_mean_size": 5.3, "mean_absolute_difference_in_changes_between_members_as_percent_of_their_mean_size": 3.5}}}, {"quantity": "the tetragonal phase's static permittivity normal to the film, with its fourfold axis at about 55° to the film's normal", "methods_and_checks": ["DFT, for one domain at 0 K, from structures that the learned potential PET-MAD proposed. Each functional has its own relaxations. Against measurements, the static permittivity of stress-free cells in r²SCAN+rVV10 had errors of −31 to +145% (8 values) in HfO2 and its alloys and −11 to +27% (6 values) in ZrO2 and its alloys."], "members": [{"member": "Hf0.5Zr0.5O2", "note": "In every method the tetragonal cell has distorted with the cell's own period, and only 22 to 52% of the Hf and Zr that could have eight bonds keep them. That can halve its permittivity.", "r²SCAN+rVV10": 29.6, "r²SCAN": 28.6, "PBEsol": 28.2, "LDA": 31.6}, {"member": "HfO2", "note": "In every method the tetragonal cell has distorted with the cell's own period, and only 33 to 41% of the Hf and Zr that could have eight bonds keep them. That can halve its permittivity.", "r²SCAN+rVV10": 27.8, "r²SCAN": 28.8, "PBEsol": 29.4, "LDA": 27.9}, {"member": "ZrO2", "note": "In r²SCAN+rVV10, r²SCAN and PBEsol the tetragonal cell has distorted with the cell's own period, and only 37 to 63% of the Hf and Zr that could have eight bonds keep them. That can halve its permittivity. The other methods are in a less distorted form.", "r²SCAN+rVV10": 40.0, "r²SCAN": 40.2, "PBEsol": 40.6, "LDA": 45.1}], "agreement": {"margin": 0.4, "all methods": {"on_each_member's_sign": {"agree": 3, "disagree": 0}, "on_each_pair's_order": {"agree": 2, "disagree": 1}}, "r²SCAN against r²SCAN+rVV10": {"on_each_member's_sign": {"agree": 3, "disagree": 0}, "on_each_pair's_order": {"agree": 2, "disagree": 0, "too_close_to_tell": 1}, "mean_difference": 0.0667, "mean_absolute_difference_as_percent_of_the_mean_size": 2.3, "mean_absolute_difference_in_changes_between_members_as_percent_of_their_mean_size": 16.4}, "PBEsol against r²SCAN+rVV10": {"on_each_member's_sign": {"agree": 3, "disagree": 0}, "on_each_pair's_order": {"agree": 2, "disagree": 1}, "mean_difference": 0.267, "mean_absolute_difference_as_percent_of_the_mean_size": 3.7, "mean_absolute_difference_in_changes_between_members_as_percent_of_their_mean_size": 24.6}, "LDA against r²SCAN+rVV10": {"on_each_member's_sign": {"agree": 3, "disagree": 0}, "on_each_pair's_order": {"agree": 3, "disagree": 0}, "mean_difference": 2.4, "mean_absolute_difference_as_percent_of_the_mean_size": 7.4, "mean_absolute_difference_in_changes_between_members_as_percent_of_their_mean_size": 41.0}}}]}